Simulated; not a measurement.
{"series": "Wet etching of SiF₃–OTi(OH)₃, with 3 further water molecules", "what_changes": "the etchant", "about": "These values are gathered from the members' own records, and the series may have further members that aren't given here. A pair of members is compared in the methods that have both. The methods disagree on it if two put it in opposite orders, each by more than any stated margin, and it's otherwise too close to tell if one is within that margin. Signs are counted likewise. A percentage is null where the mean size is within the margin. Agreement between methods doesn't show that they're right.", "quantities": [{"quantity": "the free-energy barrier at 25 °C, in kJ/mol, as the largest rise from the separate reactants, their complex or an intermediate", "methods_and_checks": ["Each cluster is a free molecule, whose name gives the bond that breaks after a dash, or as atoms 1 and 2 of its SMILES, and one step's rate isn't a film's etch rate. The functionals' values are def2-TZVPD single points by PySCF 2.15.1, in SMD water unless another continuum is named, on B3LYP-D4's structures, which a learned potential proposed, and with B3LYP-D4's vibrations. Any CCSD(T) is Psi4 1.11's DLPNO, with MP2's correction to the basis limit and ωB97M-V's solvation. The separate reactants are the cluster alone, and the etchant with its waters, each at 1 mol/L but for water, which is pure. Every method's barrier is along the path whose top is the lowest found by ωB97M-V, though it may start from a minimum beside that path, and every method's highest free energy is on that same path, which needn't be the lowest by the other methods. These calculations missed their check against measurements. ωB97M-V's barriers are 13 kJ/mol (17%) off on average for molecules in water, and order 49 of 53 clearly different pairs rightly, but its differences are about as far off as the measured ones are large. Against films' etch rates it's 27 kJ/mol (30%) off for Si, Ge and their compounds, and 44 (54%) too low for metals' oxides. It orders only 24 of 35 clear pairs of films rightly, and wrongly makes nitride faster than silica in dilute HF, and Ge slower than Si in H₂O₂.", "A metal starts with at most four neighbours here, fewer than it has in many solids, and so may react far more easily than its film. Its levels include its uptake of water, which is taken to be fast, so they aren't like for like with a nonmetal's. It can take up only the case's own few waters, which it shares with any second metal, so it may still have too few.", {"for": ["OH⁻", "H₃O⁺ (hydrolysis)", "water, helped by H₃PO₄"], "about": "Water's own path also runs in such a bath, so a barrier above water's doesn't mean that this etchant slows the step."}, {"for": ["HF with H₃O⁺"], "about": "The etchant's parts start together, and the cost of bringing them together from a dilute bath is left out."}], "members": [{"member": "water", "note": "Associative. Its record lists a doubt.", "ωB97M-V": 51.1, "PBE0-D3(BJ)": 50.7, "r²SCAN-D4": 45.4, "LC-ωPBE-D3(BJ)": 56.5, "ωB97M-V in C-PCM": 51.7}, {"member": "OH⁻", "note": "Associative.", "ωB97M-V": 51.2, "ωB97M-V in C-PCM": 55.3}, {"member": "H₃O⁺ (hydrolysis)", "note": "Associative.", "ωB97M-V": 36.8, "PBE0-D3(BJ)": 50.4, "r²SCAN-D4": 41.0, "LC-ωPBE-D3(BJ)": 37.4, "ωB97M-V in C-PCM": 43.7}, {"member": "HF", "note": "Associative.", "ωB97M-V": 46.6, "PBE0-D3(BJ)": 44.7, "r²SCAN-D4": 42.6, "LC-ωPBE-D3(BJ)": 39.6, "ωB97M-V in C-PCM": 55.9}, {"member": "F⁻", "note": "Associative.", "ωB97M-V": 41.9, "LC-ωPBE-D3(BJ)": 48.3, "ωB97M-V in C-PCM": 49.3}, {"member": "HF₂⁻", "note": "Associative.", "ωB97M-V": 61.7, "PBE0-D3(BJ)": 47.5, "r²SCAN-D4": 50.9, "LC-ωPBE-D3(BJ)": 57.0, "ωB97M-V in C-PCM": 70.6}, {"member": "HF with H₃O⁺", "note": "Associative. Its zero leaves out the coming together of HF and H₃O⁺ from a dilute bath, whose free energy is +21 kJ/mol by ωB97M-V at 1 mol/L, from three waters round each.", "ωB97M-V": 32.7, "PBE0-D3(BJ)": 41.7, "r²SCAN-D4": 43.2, "LC-ωPBE-D3(BJ)": 34.6, "ωB97M-V in C-PCM": 37.7}, {"member": "H₃PO₄", "note": "Associative. Its record lists a doubt.", "ωB97M-V": 47.5, "PBE0-D3(BJ)": 50.8, "r²SCAN-D4": 46.0, "LC-ωPBE-D3(BJ)": 52.2, "ωB97M-V in C-PCM": 54.7}, {"member": "water, helped by H₃PO₄", "note": "Associative. Its record lists a doubt.", "ωB97M-V": 53.9, "PBE0-D3(BJ)": 59.8, "r²SCAN-D4": 53.5, "LC-ωPBE-D3(BJ)": 50.8, "ωB97M-V in C-PCM": 62.5}]}, {"quantity": "the path's highest free energy above the separate reactants at 25 °C, in kJ/mol", "methods_and_checks": ["Each cluster is a free molecule, whose name gives the bond that breaks after a dash, or as atoms 1 and 2 of its SMILES, and one step's rate isn't a film's etch rate. The functionals' values are def2-TZVPD single points by PySCF 2.15.1, in SMD water unless another continuum is named, on B3LYP-D4's structures, which a learned potential proposed, and with B3LYP-D4's vibrations. Any CCSD(T) is Psi4 1.11's DLPNO, with MP2's correction to the basis limit and ωB97M-V's solvation. The separate reactants are the cluster alone, and the etchant with its waters, each at 1 mol/L but for water, which is pure. Every method's barrier is along the path whose top is the lowest found by ωB97M-V, though it may start from a minimum beside that path, and every method's highest free energy is on that same path, which needn't be the lowest by the other methods. These calculations missed their check against measurements. ωB97M-V's barriers are 13 kJ/mol (17%) off on average for molecules in water, and order 49 of 53 clearly different pairs rightly, but its differences are about as far off as the measured ones are large. Against films' etch rates it's 27 kJ/mol (30%) off for Si, Ge and their compounds, and 44 (54%) too low for metals' oxides. It orders only 24 of 35 clear pairs of films rightly, and wrongly makes nitride faster than silica in dilute HF, and Ge slower than Si in H₂O₂.", "A metal starts with at most four neighbours here, fewer than it has in many solids, and so may react far more easily than its film. Its levels include its uptake of water, which is taken to be fast, so they aren't like for like with a nonmetal's. It can take up only the case's own few waters, which it shares with any second metal, so it may still have too few.", {"for": ["OH⁻", "H₃O⁺ (hydrolysis)", "water, helped by H₃PO₄"], "about": "Water's own path also runs in such a bath, so a barrier above water's doesn't mean that this etchant slows the step."}, {"for": ["HF with H₃O⁺"], "about": "The etchant's parts start together, and the cost of bringing them together from a dilute bath is left out."}], "members": [{"member": "water", "ωB97M-V": 38.2, "PBE0-D3(BJ)": 50.7, "r²SCAN-D4": 30.2, "LC-ωPBE-D3(BJ)": 47.4, "ωB97M-V in C-PCM": 41.9}, {"member": "OH⁻", "ωB97M-V": -15.9, "ωB97M-V in C-PCM": -16.3}, {"member": "H₃O⁺ (hydrolysis)", "ωB97M-V": 30.3, "PBE0-D3(BJ)": 50.4, "r²SCAN-D4": 38.4, "LC-ωPBE-D3(BJ)": 37.4, "ωB97M-V in C-PCM": 33.5}, {"member": "HF", "ωB97M-V": 21.8, "PBE0-D3(BJ)": 38.8, "r²SCAN-D4": 20.8, "LC-ωPBE-D3(BJ)": 23.0, "ωB97M-V in C-PCM": 34.9}, {"member": "F⁻", "ωB97M-V": 19.2, "LC-ωPBE-D3(BJ)": 32.7, "ωB97M-V in C-PCM": 18.6}, {"member": "HF₂⁻", "ωB97M-V": 27.9, "PBE0-D3(BJ)": 40.1, "r²SCAN-D4": 20.6, "LC-ωPBE-D3(BJ)": 32.2, "ωB97M-V in C-PCM": 24.0}, {"member": "HF with H₃O⁺", "ωB97M-V": -3.1, "PBE0-D3(BJ)": 26.7, "r²SCAN-D4": 13.6, "LC-ωPBE-D3(BJ)": 9.1, "ωB97M-V in C-PCM": 5.3}, {"member": "H₃PO₄", "ωB97M-V": 32.9, "PBE0-D3(BJ)": 48.1, "r²SCAN-D4": 29.8, "LC-ωPBE-D3(BJ)": 40.8, "ωB97M-V in C-PCM": 38.0}, {"member": "water, helped by H₃PO₄", "ωB97M-V": 33.1, "PBE0-D3(BJ)": 52.0, "r²SCAN-D4": 33.5, "LC-ωPBE-D3(BJ)": 32.7, "ωB97M-V in C-PCM": 40.1}]}, {"quantity": "the free energy of the whole reaction with the neutral reagent, between separate molecules with no explicit water at 25 °C, in kJ/mol", "methods_and_checks": ["Each cluster is a free molecule, whose name gives the bond that breaks after a dash, or as atoms 1 and 2 of its SMILES, and one step's rate isn't a film's etch rate. The functionals' values are def2-TZVPD single points by PySCF 2.15.1, in SMD water unless another continuum is named, on B3LYP-D4's structures, which a learned potential proposed, and with B3LYP-D4's vibrations. Any CCSD(T) is Psi4 1.11's DLPNO, with MP2's correction to the basis limit and ωB97M-V's solvation. The separate reactants are the cluster alone, and the etchant with its waters, each at 1 mol/L but for water, which is pure.", "Against eight measured equilibria, ωB97M-V's net reactions are 28 kJ/mol (109%) too favourable for the four in which HF replaces a borate's OH, and 6 (47%) off on average for the rest.", {"for": ["HF"], "about": "Against the NBS tables (Wagman et al., J. Phys. Chem. Ref. Data 11, Suppl. 2, 1982), ωB97M-V in SMD hydrates a lone HF 14 kJ/mol (43%) too weakly, and a water 4 kJ/mol (16%) too strongly, which by itself makes the side with HF too high."}], "members": [{"member": "water", "ωB97M-V": 16.9, "PBE0-D3(BJ)": 17.5, "r²SCAN-D4": 14.9, "LC-ωPBE-D3(BJ)": 19.3, "CCSD(T)": 18.6, "ωB97M-V in C-PCM": 15.9}, {"member": "HF", "ωB97M-V": 5.2, "PBE0-D3(BJ)": 6.8, "r²SCAN-D4": 0.1, "CCSD(T)": 4.2, "ωB97M-V in C-PCM": 6.6}, {"member": "H₃PO₄", "ωB97M-V": 41.4, "PBE0-D3(BJ)": 41.5, "r²SCAN-D4": 39.7, "LC-ωPBE-D3(BJ)": 42.3, "CCSD(T)": 41.2, "ωB97M-V in C-PCM": 41.1}]}]}